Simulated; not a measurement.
{"formula": "Ag3CoF6", "space_group": "P2_1/c", "property": "infrared spectrum", "method": {"name": "r²SCAN+U (U = 2.3 eV on Co), from the harmonic vibrations at Γ and the Born charges, with those charges from Berry phases, and with the electronic permittivity in HSE06", "program": "dft", "known_error": "In our tests of r²SCAN on 200 measured infrared and Raman lines of 41 crystals, half of the frequencies were within 1.6% and nine in ten within 7%, soft ones worst, but no intensity was compared with a measurement; none of those tests was on a magnet."}, "notes": ["In our tests HSE06's electronic permittivity was 5% below the measured one in MnO, and 7 to 25% below PBEsol+U's in four oxides.", "By symmetry, the optical modes are 12Ag + 12Bg, seen in Raman spectra alone; and 17Au + 16Bu, seen in infrared spectra alone.", "Only a few kinds of bond are examined in naming a mode's motion, so it may also stretch others.", "The lines are at their harmonic, transverse frequencies. Stability away from Γ wasn't calculated. Intensities are areas, averaged over directions and for a mole of the formula as it's written. A relative one has the largest as 100, and is null where symmetry forbids the line. Brackets give the direction of the field that is absorbed. Only the main shares of the kinetic energy are given.", "The remaining notes are on the crystal's structure and ground state.", "In our tests on five chlorides and bromides, the gap in r²SCAN with a U was up to 1.5 eV too narrow. We have tested no fluoride, whose gap may be several eV too narrow.", "r²SCAN+U can choose the wrong magnetic order, or give one to a crystal that really has none."], "structure": {"cell": {"a": 5.738, "b": 6.019, "c": 9.351, "beta": 122.15}, "sites": [["Ag", "2a", 0, 0, 0], ["Ag", "4e", 0.2105, 0.0744, 0.7453], ["Co", "2d", 0.5, 0, 0.5], ["F", "4e", 0.1661, 0.1605, 0.4464], ["F", "4e", 0.2959, 0.7355, 0.436], ["F", "4e", 0.4027, 0.0499, 0.2685]], "relaxed_in": "r²SCAN+U (U = 2.3 eV on Co)", "starting_structure": "a calculated one from the Alexandria database"}, "values": {"infrared_active_lines": 33, "strongest_line_cm-1": 435, "its_intensity_km_per_mol": 439, "total_intensity_km_per_mol": 2519, "highest_polar_longitudinal_frequency_cm-1": 552, "lines": [{"frequency_cm-1": 23, "symmetry": "Au (∥ b)", "relative_intensity": 0, "raman_active": false, "kinetic_energy": "Ag 67%, F 21%"}, {"frequency_cm-1": 47, "symmetry": "Ag", "relative_intensity": null, "raman_active": true, "kinetic_energy": "Ag 58%, F 42%"}, {"frequency_cm-1": 53, "symmetry": "Bu (⊥ b)", "relative_intensity": 1, "raman_active": false, "kinetic_energy": "Ag 58%, F 23%, Co 19%"}, {"frequency_cm-1": 54, "symmetry": "Au (∥ b)", "relative_intensity": 0, "raman_active": false, "kinetic_energy": "Ag 89%"}, {"frequency_cm-1": 57, "symmetry": "Bg", "relative_intensity": null, "raman_active": true, "kinetic_energy": "Ag 66%, F 34%"}, {"frequency_cm-1": 59, "symmetry": "Bu (⊥ b)", "relative_intensity": 2, "raman_active": false, "kinetic_energy": "Ag 88%"}, {"frequency_cm-1": 62, "symmetry": "Au (∥ b)", "relative_intensity": 0, "raman_active": false, "kinetic_energy": "Ag 92%"}, {"frequency_cm-1": 67, "symmetry": "Ag", "relative_intensity": null, "raman_active": true, "kinetic_energy": "Ag 86%"}, {"frequency_cm-1": 67, "symmetry": "Bu (⊥ b)", "relative_intensity": 0, "raman_active": false, "kinetic_energy": "Ag 92%"}, {"frequency_cm-1": 72, "symmetry": "Au (∥ b)", "relative_intensity": 0, "raman_active": false, "kinetic_energy": "Ag 85%"}, {"frequency_cm-1": 74, "symmetry": "Bg", "relative_intensity": null, "raman_active": true, "kinetic_energy": "F 57%, Ag 43%"}, {"frequency_cm-1": 79, "symmetry": "Bu (⊥ b)", "relative_intensity": 3, "raman_active": false, "kinetic_energy": "Ag 84%"}, {"frequency_cm-1": 83, "symmetry": "Ag", "relative_intensity": null, "raman_active": true, "kinetic_energy": "Ag 76%, F 24%"}, {"frequency_cm-1": 85, "symmetry": "Au (∥ b)", "relative_intensity": 0, "raman_active": false, "kinetic_energy": "Ag 80%"}, {"frequency_cm-1": 89, "symmetry": "Bg", "relative_intensity": null, "raman_active": true, "kinetic_energy": "Ag 72%, F 28%"}, {"frequency_cm-1": 97, "symmetry": "Bg", "relative_intensity": null, "raman_active": true, "kinetic_energy": "Ag 74%, F 26%"}, {"frequency_cm-1": 101, "symmetry": "Ag", "relative_intensity": null, "raman_active": true, "kinetic_energy": "F 74%, Ag 26%", "motion": "turns CoF₆ groups"}, {"frequency_cm-1": 109, "symmetry": "Ag", "relative_intensity": null, "raman_active": true, "kinetic_energy": "F 57%, Ag 43%"}, {"frequency_cm-1": 112, "symmetry": "Bg", "relative_intensity": null, "raman_active": true, "kinetic_energy": "F 83%, Ag 17%", "motion": "turns CoF₆ groups"}, {"frequency_cm-1": 115, "symmetry": "Bu (⊥ b)", "relative_intensity": 20, "raman_active": false, "kinetic_energy": "Ag 49%, F 44%"}, {"frequency_cm-1": 117, "symmetry": "Au (∥ b)", "relative_intensity": 10, "raman_active": false, "kinetic_energy": "F 74%, Ag 16%"}, {"frequency_cm-1": 126, "symmetry": "Bu (⊥ b)", "relative_intensity": 27, "raman_active": false, "kinetic_energy": "F 61%, Ag 28%", "motion": "stretches Ag–F"}, {"frequency_cm-1": 136, "symmetry": "Bg", "relative_intensity": null, "raman_active": true, "kinetic_energy": "F 79%, Ag 21%", "motion": "turns CoF₆ groups"}, {"frequency_cm-1": 136, "symmetry": "Au (∥ b)", "relative_intensity": 8, "raman_active": false, "kinetic_energy": "Ag 45%, F 43%", "motion": "stretches Ag–F"}, {"frequency_cm-1": 147, "symmetry": "Bu (⊥ b)", "relative_intensity": 10, "raman_active": false, "kinetic_energy": "F 47%, Ag 27%, Co 26%", "motion": "shifts CoF₆ groups"}, {"frequency_cm-1": 151, "symmetry": "Au (∥ b)", "relative_intensity": 6, "raman_active": false, "kinetic_energy": "F 69%, Ag 19%", "motion": "stretches Ag–F"}, {"frequency_cm-1": 160, "symmetry": "Ag", "relative_intensity": null, "raman_active": true, "kinetic_energy": "F 98%", "motion": "turns CoF₆ groups"}, {"frequency_cm-1": 167, "symmetry": "Au (∥ b)", "relative_intensity": 5, "raman_active": false, "kinetic_energy": "F 78%", "motion": "bends CoF₆ groups"}, {"frequency_cm-1": 173, "symmetry": "Bu (⊥ b)", "relative_intensity": 3, "raman_active": false, "kinetic_energy": "F 91%", "motion": "bends CoF₆ groups"}, {"frequency_cm-1": 184, "symmetry": "Au (∥ b)", "relative_intensity": 0, "raman_active": false, "kinetic_energy": "F 59%, Co 31%"}, {"frequency_cm-1": 199, "symmetry": "Bu (⊥ b)", "relative_intensity": 0, "raman_active": false, "kinetic_energy": "F 65%, Co 18%, Ag 17%", "motion": "bends CoF₆ groups"}, {"frequency_cm-1": 208, "symmetry": "Ag", "relative_intensity": null, "raman_active": true, "kinetic_energy": "F 96%", "motion": "bends CoF₆ groups"}, {"frequency_cm-1": 213, "symmetry": "Au (∥ b)", "relative_intensity": 0, "raman_active": false, "kinetic_energy": "F 77%", "motion": "bends CoF₆ groups"}, {"frequency_cm-1": 226, "symmetry": "Bu (⊥ b)", "relative_intensity": 4, "raman_active": false, "kinetic_energy": "F 75%, Co 17%", "motion": "bends CoF₆ groups"}, {"frequency_cm-1": 229, "symmetry": "Bg", "relative_intensity": null, "raman_active": true, "kinetic_energy": "F 99%", "motion": "bends CoF₆ groups"}, {"frequency_cm-1": 242, "symmetry": "Ag", "relative_intensity": null, "raman_active": true, "kinetic_energy": "F 98%", "motion": "bends CoF₆ groups"}, {"frequency_cm-1": 248, "symmetry": "Bg", "relative_intensity": null, "raman_active": true, "kinetic_energy": "F 98%", "motion": "bends CoF₆ groups"}, {"frequency_cm-1": 250, "symmetry": "Ag", "relative_intensity": null, "raman_active": true, "kinetic_energy": "F 97%", "motion": "bends CoF₆ groups"}, {"frequency_cm-1": 251, "symmetry": "Au (∥ b)", "relative_intensity": 41, "raman_active": false, "kinetic_energy": "F 70%, Co 27%", "motion": "bends CoF₆ groups"}, {"frequency_cm-1": 262, "symmetry": "Bu (⊥ b)", "relative_intensity": 24, "raman_active": false, "kinetic_energy": "F 58%, Co 37%", "motion": "bends CoF₆ groups"}, {"frequency_cm-1": 270, "symmetry": "Bu (⊥ b)", "relative_intensity": 25, "raman_active": false, "kinetic_energy": "F 70%, Co 28%", "motion": "bends CoF₆ groups"}, {"frequency_cm-1": 277, "symmetry": "Bg", "relative_intensity": null, "raman_active": true, "kinetic_energy": "F 97%", "motion": "bends CoF₆ groups"}, {"frequency_cm-1": 279, "symmetry": "Au (∥ b)", "relative_intensity": 0, "raman_active": false, "kinetic_energy": "F 80%, Co 17%", "motion": "bends CoF₆ groups"}, {"frequency_cm-1": 293, "symmetry": "Bu (⊥ b)", "relative_intensity": 21, "raman_active": false, "kinetic_energy": "F 85%", "motion": "bends CoF₆ groups"}, {"frequency_cm-1": 293, "symmetry": "Au (∥ b)", "relative_intensity": 0, "raman_active": false, "kinetic_energy": "F 73%, Co 20%", "motion": "bends CoF₆ groups"}, {"frequency_cm-1": 334, "symmetry": "Ag", "relative_intensity": null, "raman_active": true, "kinetic_energy": "F 100%", "motion": "stretches Co–F antisymmetrically"}, {"frequency_cm-1": 347, "symmetry": "Ag", "relative_intensity": null, "raman_active": true, "kinetic_energy": "F 100%", "motion": "stretches Co–F antisymmetrically"}, {"frequency_cm-1": 348, "symmetry": "Bg", "relative_intensity": null, "raman_active": true, "kinetic_energy": "F 100%", "motion": "stretches Co–F antisymmetrically"}, {"frequency_cm-1": 387, "symmetry": "Bg", "relative_intensity": null, "raman_active": true, "kinetic_energy": "F 100%", "motion": "stretches Co–F antisymmetrically"}, {"frequency_cm-1": 417, "symmetry": "Bu (⊥ b)", "relative_intensity": 68, "raman_active": false, "kinetic_energy": "F 69%, Co 31%", "motion": "stretches Co–F antisymmetrically"}, {"frequency_cm-1": 419, "symmetry": "Au (∥ b)", "relative_intensity": 57, "raman_active": false, "kinetic_energy": "F 69%, Co 31%", "motion": "stretches Co–F antisymmetrically"}, {"frequency_cm-1": 435, "symmetry": "Bu (⊥ b)", "relative_intensity": 100, "raman_active": false, "kinetic_energy": "F 69%, Co 30%", "motion": "stretches Co–F antisymmetrically"}, {"frequency_cm-1": 445, "symmetry": "Au (∥ b)", "relative_intensity": 13, "raman_active": false, "kinetic_energy": "F 64%, Co 36%", "motion": "stretches Co–F antisymmetrically"}, {"frequency_cm-1": 473, "symmetry": "Bg", "relative_intensity": null, "raman_active": true, "kinetic_energy": "F 100%", "motion": "stretches Co–F symmetrically"}, {"frequency_cm-1": 479, "symmetry": "Bu (⊥ b)", "relative_intensity": 47, "raman_active": false, "kinetic_energy": "F 68%, Co 32%", "motion": "stretches Co–F antisymmetrically"}, {"frequency_cm-1": 479, "symmetry": "Ag", "relative_intensity": null, "raman_active": true, "kinetic_energy": "F 100%", "motion": "stretches Co–F symmetrically"}, {"frequency_cm-1": 488, "symmetry": "Au (∥ b)", "relative_intensity": 76, "raman_active": false, "kinetic_energy": "F 67%, Co 33%", "motion": "stretches Co–F antisymmetrically"}]}, "ground_state": {"method": "r²SCAN+U", "program": "dft", "energy_above_hull_meV_per_atom": 0, "magnetic_order": "antiferromagnetic"}, "notes_on_the_results": {"notes": ["The Born charges, as means over directions and each element's atoms, are 1.36 for Ag, 3.59 for Co and −1.28 for F. A line's dipole needn't follow from the mean Born charges, since their principal values run from −2.20 to −0.79 for F."]}, "run_times": {"this_property": ["r²SCAN+U finite-difference Γ-point phonons with their ground state (20 atoms, 90 k-points, spin-polarised): 26 min on 16 vCPUs (AMD EPYC).", "r²SCAN+U single point with Berry-phase polarisation, 31 runs (20 atoms, 210 k-points, spin-polarised): 60 s to 2.7 min each on 16 vCPUs (AMD EPYC), summing to 57 min.", "HSE06 single point (20 atoms, 36 k-points, spin-polarised): 17 min on 16 vCPUs (AMD EPYC).", "HSE06 DFPT permittivity and Born charges with their ground state (20 atoms, 36 k-points, further k-points of its own for the field's response, spin-polarised): 13 min on 32 vCPUs (AMD EPYC).", "Together these used 34 vCPU-hours."]}}